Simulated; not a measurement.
{"formula": "KAg2AmTe4", "space_group": "I4mm", "property": "electric field gradients and quadrupole couplings", "method": {"name": "r²SCAN+rVV10", "program": "dft", "known_error": "In our tests on 74 crystals, none a known magnet or with a U, 83 quadrupole couplings lay typically 10% from the measured ones, but small ones can be far off, and in four salts with nearly degenerate d orbitals Fe's Mössbauer splittings were mostly 1.6 to 3 times too large."}, "notes": ["The gradients are for atoms at rest. Vzz is the tensor's principal value of largest size. A coupling is the size of eQVzz/h, for the isotope's tabulated quadrupole moment Q (Stone, IAEA, INDC(NDS)-0833, 2021). A site's number counts its element's sites in the structure's order.", "Spin–orbit coupling is left out, which can move the gradients at and beside Am and Te. In our tests it moved some heavy elements' by next to nothing, and Bi's in Bi₂Se₃ by over half.", "The gradients are those of the magnetic state, whose order, uneven filling of the orbitals or slight distortion can give a site a gradient or an asymmetry that the structure's symmetry forbids. Where it makes a site's atoms differ, the largest is given. An NQR line leaves out the hyperfine field of that order, which would split it.", "The remaining notes are on the crystal's structure and ground state.", "Nearly all the compounds of Am from which the hull is built are copies of like elements' compounds, so a missing competing phase is likelier than usual.", "A partly filled 5f shell has several states in r²SCAN, and a calculation can end in one that is up to 0.1 eV per atom above the lowest, with another gap and another ranking of the magnetic orders. In our tests, r²SCAN's volumes for metals with moments on americium ran from 4 to 15% too large. In our tests against measurement, r²SCAN bound trivalent americium too weakly, by about 0.8 eV for each Am atom, and tetravalent by 0.4. So it can make americium divalent where it really isn't.", "The ground state's moments on americium are the spins alone, without the orbital moments that spin–orbit coupling brings. In trivalent americium, the usual kind, the orbital moment cancels the spin, so americium may really have no moment.", "DFT can miss strong correlation in the 5f bands of americium, so the real states at the Fermi level may be quite different.", "r²SCAN+rVV10 can give a metal moments that are too large, or that the real one lacks, and can choose the wrong order."], "caution": "Some of these results are doubtful; see the notes after them.", "structure": {"cell": {"a": 4.46, "c": 22.952}, "sites": [["K", "2a", 0, 0, 0], ["Ag", "4b", 0, 0.5, 0.139], ["Am", "2a", 0, 0, 0.7661], ["Te", "2a", 0, 0, 0.2232], ["Te", "2a", 0, 0, 0.5635], ["Te", "4b", 0, 0.5, 0.3734]], "relaxed_in": "r²SCAN+rVV10", "starting_structure": "a calculated one, made by putting other elements into a structure from the Materials Project or the Crystallography Open Database, with its cell estimated from like compounds, by learned potentials and a fit to DFT's volumes"}, "values": {"sites": {"K": {"Vzz_1e21_V_per_m2": 0.31, "asymmetry": 0.0, "Vzz_axis": "along c", "isotope": "39K", "quadrupole_coupling_size_MHz": 0.456, "highest_NQR_line_MHz": 0.228}, "Ag": {"Vzz_1e21_V_per_m2": 3.47, "asymmetry": 0.94}, "Am": {"Vzz_1e21_V_per_m2": null}, "Te1": {"Vzz_1e21_V_per_m2": 1.34, "asymmetry": 0.0}, "Te2": {"Vzz_1e21_V_per_m2": 14.3, "asymmetry": 0.0}, "Te3": {"Vzz_1e21_V_per_m2": -54.5, "asymmetry": 0.12}}}, "ground_state": {"method": "r²SCAN+rVV10", "program": "dft", "energy_above_hull_meV_per_atom": 2, "magnetic_order": "ferromagnetic", "kind_of_order_is_decided_in_this_method": false}, "notes_on_the_results": {"notes": ["In 10²¹ V/m², Vzz comes out as +5.14 (asymmetry 0.00) at Am. That isn't given as a value, since the f shell may be partly filled, and this calculation can't be relied on for which of its orbitals are filled.", "At Ag, Te1, Te2 and Te3, a coarser mesh of k-points may change the gradient by up to a quarter, or by 0.04 × 10²¹ V/m² where it is small.", "Where the asymmetry is near 1, Vzz's sign and axis say little.", "The remaining notes are on the crystal's structure and ground state.", "The magnetic order is undecided, since the lowest states are too close to rank with confidence."]}, "run_times": {"this_property": ["r²SCAN+rVV10 single point with electric field gradients, 2 runs (8 atoms, spin-polarised): 2.6 min (800 k-points) and 2.9 min (1,944 k-points) on 16 vCPUs (Intel Xeon)."]}}